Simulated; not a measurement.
{"formula": "La2CuSi", "space_group": "Amm2", "property": "electric field gradients and quadrupole couplings", "method": {"name": "r²SCAN", "program": "dft", "known_error": "In our tests on 74 crystals, none a known magnet or with a U, 83 quadrupole couplings lay typically 10% from the measured ones, but small ones can be far off, and in four salts with nearly degenerate d orbitals Fe's Mössbauer splittings were mostly 1.6 to 3 times too large."}, "notes": ["The gradients are for atoms at rest. Vzz is the tensor's principal value of largest size. A coupling is the size of eQVzz/h, for the isotope's tabulated quadrupole moment Q (Stone, IAEA, INDC(NDS)-0833, 2021). A site's number counts its element's sites in the structure's order.", "The gradients are those of the magnetic state, whose order, uneven filling of the orbitals or slight distortion can give a site a gradient or an asymmetry that the structure's symmetry forbids. Where it makes a site's atoms differ, the largest is given. An NQR line leaves out the hyperfine field of that order, which would split it."], "caution": "Some of these results are doubtful; see the notes after them.", "values": {"sites": {"La1": {"Vzz_1e21_V_per_m2": 12.8, "asymmetry": 0.11, "isotope": "139La", "quadrupole_coupling_size_MHz": 63.7, "highest_NQR_line_MHz": 13.6}, "La2": {"Vzz_1e21_V_per_m2": 6.49, "asymmetry": 0.86, "isotope": "139La", "quadrupole_coupling_size_MHz": 32.3, "highest_NQR_line_MHz": 6.38}, "Cu": {"Vzz_1e21_V_per_m2": 7.1, "asymmetry": 0.55, "Vzz_axis": "along b", "isotope": "63Cu", "quadrupole_coupling_size_MHz": 37.8, "highest_NQR_line_MHz": 19.8}, "Si": {"Vzz_1e21_V_per_m2": -1.21, "asymmetry": 0.5}}}, "structure": {"cell": {"a": 4.224, "b": 4.313, "c": 11.311}, "sites": [["La", "2a", 0, 0, 0], ["La", "2b", 0.5, 0, 0.2852], ["Cu", "2a", 0, 0, 0.6959], ["Si", "2b", 0.5, 0, 0.58]], "relaxed_in": "r²SCAN", "starting_structure": "a calculated one from the Alexandria database"}, "ground_state": {"method": "r²SCAN", "program": "dft", "energy_above_hull_meV_per_atom": 38, "magnetic_order": "ferromagnetic"}, "notes_on_the_results": {"notes": ["By Löwdin's projections, Cu's d orbitals hold 9.68 electrons, and dxy + dx²−y² − (dxz + dyz)/2 − dz² is −0.01, with z along the axis of Vzz. These counts move charge from anions to cations, so they compare only between sites with like neighbours, and to about 0.03 electron. A positive imbalance makes Vzz more positive, but uneven p orbitals, which aren't counted, often outweigh it.", "At La1, La2 and Si, a coarser mesh of k-points may change the gradient by up to a quarter, or by 0.04 × 10²¹ V/m² where it is small.", "Where the asymmetry is near 1, Vzz's sign and axis say little.", "The remaining notes are on the crystal's structure and ground state.", "DFT often gives a metal weak moments that the real one lacks, so this one's may not be real."]}, "run_times": {"this_property": ["r²SCAN single point with electric field gradients, 2 runs (4 atoms, spin-polarised): 2.4 min (3,840 k-points) and 4.4 min (10,164 k-points) on 16 vCPUs (AMD EPYC).", "r²SCAN single point (4 atoms, 2,112 k-points, spin-polarised): 91 s on 16 vCPUs (AMD EPYC).", "Together these used 2.2 vCPU-hours."]}}